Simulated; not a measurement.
{"formula": "Ti4MnBi2", "space_group": "I4/mcm", "property": "Bader charges", "method": {"name": "r²SCAN, with Bader's analysis of the density", "program": "our DFT code", "known_error": "In our tests on over 100 crystals, our DFT code's and VASP's mean charges of an element differed by 0.01 e in the median, and by about 0.3 e at most, in perchlorates, where our DFT code's match a calculation with all the electrons."}, "notes": ["A Bader charge is not an oxidation state: in a salt it's usually smaller, and in an alloy it also counts how the atoms share the space.", "Our own script averages the atoms' charges, and gives any maximum of the density on a bond between two like atoms of a non-metal or metalloid to those atoms.", "Electrons between the atoms, as in an electride, count as an atom's unless the density has a maximum there.", "The values leave out spin–orbit coupling.", "The remaining notes are on the crystal's structure and ground state.", "r²SCAN can give a metal moments that are too large, or that the real one lacks, and can choose the wrong order."], "values": {"mean_charges_e": {"Ti": 1.07, "Mn": -1.72, "Bi": -1.27}, "mean_basin_volumes_Å3": {"Ti": 12.7, "Mn": 19.2, "Bi": 35.0}}, "structure": {"cell": {"a": 10.556, "c": 5.031}, "sites": [["Ti", "16k", 0.0821, 0.1966, 0], ["Mn", "4a", 0, 0, 0.25], ["Bi", "8h", 0.1409, 0.6409, 0]], "relaxed_in": "r²SCAN", "starting_structure": "a calculated one from the Materials Project"}, "ground_state": {"method": "r²SCAN", "program": "our DFT code", "energy_above_hull_meV_per_atom": 0, "magnetic_order": "ferrimagnetic"}, "run_times": {"this_property": ["Our DFT code, r²SCAN single point with Bader charges (14 atoms, 320 k-points, spin-polarised): 46 s on 16 vCPUs (AMD EPYC)."]}}